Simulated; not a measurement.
{"material": "CuAu(101) on Ni₂B(112) (CuAl₂ structure)", "family": "metal films on borides", "design": {"metal": "CuAu(101)", "substrate": "Ni2B(112)"}, "interface": "CuAu(101) on Ni₂B(112) (CuAl₂ structure)", "metal_structure": "L1₀", "model": "A clean film on a clean face, at 0 K. It is strained to a common cell with at least six of its atoms to a layer, and never to a smaller one or a multiple of that, even where the two lattices match, so it usually meets the face at many different sites. The work of adhesion is the work to part them, or twice the metal's surface energy if that is less. The contact angle follows from it by the Young–Dupré equation.", "method": "r²SCAN+rVV10 with PAW at 450 eV, in the DFT code. The learned potential PET-MAD searched for the face's reconstruction and the film's placing, and DFT relaxed the lowest that it found, with the ceramic's lower half held and the film's outer layers rigid. There is no dipole correction. Each material's crystal and surface energy, and an insulator's band edges, were calculated once beforehand, and aren't among this design's timed runs.", "check_against_measurements": {"summary": "The work of adhesion was compared with published wetting, mostly read at second hand (Samsonov 1973, Passerone 2006 and 2007, and others). Nearly all is of liquid drops, whose works were divided by 0.78, the median ratio of the liquids' measured tensions to the calculated surface energies. On 18 pairs, changes were 1.21 J/m² off, against 1.36 for predicting none. All 18 were calculated to wet fully, though 13 were measured at over 90°, perhaps on oxidised faces. Each value is then twice the metal's surface energy, whatever the substrate. With one disputed pair, Cu on TiB₂, the method is no better than predicting no change. The height is unchecked. Those pairs are all on TiB₂, ZrB₂ and HfB₂, so the other borides are unchecked, as are films of Sb, Bi and compounds.", "properties": {"work of adhesion": {"bar": "missed, with an error in a change of 1.21 J/m² where at most 0.45 was allowed, and 55% of signs right where 80% were needed", "least_change_taken_as_resolved": "1.3 J/m²"}}}, "warnings": ["The film is perfectly ordered, and none of its elements is let gather at a face. Its contact angle is only formal."], "work_of_adhesion_J_per_m2": 2.81, "work_to_part_J_per_m2": 3.12, "work_to_part_before_sides_relax_J_per_m2": 3.66, "work_to_part_by_PET_MAD_J_per_m2": 2.47, "given_back_as_sides_relax_J_per_m2": {"film": 0.46, "ceramic": 0.08}, "contact_angle_degrees": 0, "metal_surface_energy_J_per_m2": 1.41, "ceramic_surface_energy_mean_of_both_faces_J_per_m2": 2.88, "first_layer_above_highest_ceramic_atom_angstrom": 1.6, "first_layer_to_nearest_ceramic_atom": {"Au–Ni": {"least_angstrom": 2.47, "mean_angstrom": 2.61, "film_atoms": 9, "film_atoms_near_the_least": 9, "near_means_within_angstrom": 0.35}, "Au–B": {"least_angstrom": 2.46, "mean_angstrom": 2.83, "film_atoms": 9, "film_atoms_near_the_least": 5, "near_means_within_angstrom": 0.35}, "Cu–Ni": {"least_angstrom": 2.31, "mean_angstrom": 2.41, "film_atoms": 9, "film_atoms_near_the_least": 9, "near_means_within_angstrom": 0.35}, "Cu–B": {"least_angstrom": 2.2, "mean_angstrom": 2.55, "film_atoms": 9, "film_atoms_near_the_least": 6, "near_means_within_angstrom": 0.35}}, "in_the_top_angstrom_of_a_cell_of_the_bare_face": "3 Ni and 2 B", "area_angstrom2": 113.1, "film_principal_strains": [0.0224, -0.0481], "angle_as_laid_between_film_shortest_in_plane_bond_and_face_shortest_repeat_degrees": 59.7, "k_mesh": [3, 2, 1], "crystals": ["Ni₂B is indexed in I4/mcm, with a = 4.919 Å, c = 4.199 Å, as DFT relaxed it. It started from the Crystallography Open Database's entry 1511265, which PET-MAD relaxed first.", "CuAu is indexed in P4/mmm, with a = 2.845 Å, c = 3.533 Å, as DFT relaxed it. It started from the Crystallography Open Database's entry 9004223, which PET-MAD relaxed first."], "structure_relaxed_by_PET_MAD": {"cell_angstrom": [[0.0, 8.126, 0.0], [-13.913, 0.0, 0.0], [0.0, 0.0, 27.762]], "elements": ["Ni", "Ni", "Ni", "Ni", "Ni", "Ni", "Ni", "Ni", "B", "B", "B", "B", "Ni", "Ni", "Ni", "Ni", "B", "B", "B", "B", "Ni", "Ni", "Ni", "Ni", "Ni", "Ni", "Ni", "Ni", "Ni", "Ni", "Ni", "Ni", "Ni", "Ni", "Ni", "Ni", "B", "B", "B", "B", "B", "B", "B", "B", "Ni", "Ni", "Ni", "Ni", "Ni", "Ni", "Ni", "Ni", "Ni", "Ni", "Ni", "Ni", "Ni", "Ni", "Ni", "Ni", "B", "B", "B", "B", "B", "B", "B", "B", "Ni", "Ni", "Ni", "Ni", "Ni", "Ni", "Ni", "Ni", "Ni", "Ni", "Ni", "Ni", "Ni", "Ni", "Ni", "Ni", "B", "B", "B", "B", "B", "B", "B", "B", "Ni", "Ni", "Ni", "Ni", "Ni", "Ni", "Ni", "Ni", "Ni", "Ni", "Ni", "Ni", "B", "B", "B", "B", "Ni", "Ni", "Ni", "Ni", "B", "B", "B", "B", "Ni", "Ni", "Ni", "Ni", "Cu", "Cu", "Cu", "Cu", "Cu", "Cu", "Cu", "Cu", "Cu", "Au", "Au", "Au", "Au", "Au", "Au", "Au", "Au", "Au", "Cu", "Cu", "Cu", "Cu", "Cu", "Cu", "Cu", "Cu", "Cu", "Au", "Au", "Au", "Au", "Au", "Au", "Au", "Au", "Au", "Cu", "Cu", "Cu", "Cu", "Cu", "Cu", "Cu", "Cu", "Cu", "Au", "Au", "Au", "Au", "Au", "Au", "Au", "Au", "Au", "Cu", "Cu", "Cu", "Cu", "Cu", "Cu", "Cu", "Cu", "Cu", "Au", "Au", "Au", "Au", "Au", "Au", "Au", "Au", "Au"], "positions_angstrom": [[-1.74, 0.686, 5.5], [-8.696, 0.686, 5.5], [-1.74, 4.748, 5.5], [-8.696, 4.748, 5.5], [-4.0, 3.626, 6.013], [-10.957, 3.626, 6.013], [-4.0, 7.689, 6.013], [-10.957, 7.689, 6.013], [-3.392, 1.641, 6.047], [-10.349, 1.641, 6.047], [-3.392, 5.704, 6.047], [-10.349, 5.704, 6.047], [-6.436, 3.626, 6.013], [-13.392, 3.626, 6.013], [-6.436, 7.689, 6.013], [-13.392, 7.689, 6.013], [-0.087, 1.641, 6.047], [-7.044, 1.641, 6.047], [-0.087, 5.704, 6.047], [-7.044, 5.704, 6.047], [-1.74, 2.728, 6.594], [-8.696, 2.728, 6.594], [-1.74, 6.791, 6.594], [-8.696, 6.791, 6.594], [-5.218, 1.639, 6.922], [-12.175, 1.639, 6.922], [-5.218, 5.702, 6.922], [-12.175, 5.702, 6.922], [-0.566, 0.673, 7.808], [-7.523, 0.673, 7.808], [-0.566, 4.736, 7.808], [-7.523, 4.736, 7.808], [-2.913, 0.673, 7.808], [-9.87, 0.673, 7.808], [-2.913, 4.736, 7.808], [-9.87, 4.736, 7.808], [-13.892, 2.698, 7.744], [-6.936, 2.698, 7.744], [-13.892, 6.761, 7.744], [-6.936, 6.761, 7.744], [-3.5, 2.698, 7.745], [-10.457, 2.698, 7.745], [-3.5, 6.761, 7.745], [-10.457, 6.761, 7.745], [-5.218, 3.724, 8.351], [-12.174, 3.724, 8.351], [-5.218, 7.787, 8.351], [-12.174, 7.787, 8.351], [-1.739, 2.77, 8.962], [-8.696, 2.77, 8.962], [-1.739, 6.833, 8.962], [-8.696, 6.833, 8.962], [-4.044, 1.766, 9.569], [-11.001, 1.766, 9.569], [-4.044, 5.829, 9.569], [-11.001, 5.829, 9.569], [-6.39, 1.766, 9.569], [-13.347, 1.766, 9.569], [-6.39, 5.829, 9.569], [-13.347, 5.829, 9.569], [-3.478, 3.798, 9.569], [-10.435, 3.798, 9.569], [-3.478, 7.861, 9.569], [-10.435, 7.861, 9.569], [0.0, 3.798, 9.569], [-6.956, 3.798, 9.569], [0.0, 7.861, 9.569], [-6.956, 7.861, 9.569], [-1.756, 0.758, 10.186], [-8.681, 0.758, 10.174], [-1.757, 4.827, 10.177], [-8.679, 4.824, 10.161], [-5.213, 3.884, 10.805], [-12.174, 3.857, 10.753], [-5.212, 7.964, 10.805], [-12.176, 7.927, 10.76], [-0.584, 2.847, 11.339], [-7.499, 2.872, 11.368], [-0.578, 6.937, 11.359], [-7.491, 6.93, 11.376], [-2.935, 2.882, 11.378], [-9.85, 2.84, 11.33], [-2.952, 6.94, 11.399], [-9.862, 6.934, 11.352], [-13.899, 0.824, 11.417], [-6.922, 0.86, 11.443], [-13.916, 4.892, 11.374], [-6.912, 4.91, 11.44], [-3.515, 0.87, 11.464], [-10.457, 0.818, 11.413], [-3.52, 4.914, 11.459], [-10.439, 4.889, 11.365], [-5.217, 1.906, 12.222], [-12.174, 1.851, 12.038], [-5.208, 5.952, 12.196], [-12.178, 5.94, 12.016], [-1.73, 0.849, 12.572], [-8.709, 0.826, 12.552], [-1.739, 4.893, 12.558], [-8.698, 4.881, 12.528], [-3.989, 3.941, 13.279], [-10.97, 3.956, 13.116], [-3.982, 8.093, 13.274], [-10.987, 7.982, 13.234], [-3.369, 1.948, 13.19], [-10.406, 1.89, 13.104], [-3.407, 5.972, 13.214], [-10.4, 5.95, 13.096], [-6.443, 3.942, 13.256], [-13.369, 3.961, 13.122], [-6.468, 8.076, 13.238], [-13.374, 7.998, 13.236], [-0.025, 1.902, 13.119], [-7.053, 1.926, 13.182], [-0.042, 5.958, 13.114], [-7.027, 5.951, 13.172], [-1.645, 2.907, 13.73], [-8.752, 2.887, 13.658], [-1.743, 6.933, 13.69], [-8.687, 6.91, 13.644], [-12.169, 10.191, 14.454], [-7.478, 10.453, 15.522], [-17.036, 10.352, 15.409], [-12.23, 7.947, 15.532], [-7.584, 7.718, 15.593], [-16.984, 7.631, 15.588], [-12.166, 5.71, 14.421], [-7.759, 4.98, 15.124], [-16.612, 4.981, 15.127], [-14.667, 9.082, 15.353], [-9.794, 9.14, 15.354], [-19.224, 9.01, 15.427], [-14.307, 6.344, 15.728], [-10.004, 6.418, 15.693], [-19.209, 6.284, 14.941], [-13.923, 11.783, 15.657], [-10.184, 11.85, 15.609], [-19.147, 11.811, 15.59], [-14.126, 10.398, 17.805], [-9.425, 10.452, 17.722], [-18.705, 10.416, 17.766], [-14.091, 7.837, 17.797], [-9.426, 7.803, 17.784], [-18.714, 7.676, 17.661], [-14.147, 4.995, 17.906], [-9.468, 5.022, 17.825], [-18.711, 5.078, 17.744], [-11.721, 9.144, 17.76], [-7.072, 9.092, 17.795], [-16.41, 9.09, 17.748], [-11.836, 6.406, 17.758], [-7.098, 6.359, 17.727], [-16.387, 6.356, 17.753], [-11.833, 11.826, 17.771], [-7.116, 11.816, 17.748], [-16.417, 11.798, 17.578], [-11.253, 10.454, 20.046], [-6.616, 10.454, 20.046], [-15.891, 10.454, 20.046], [-11.253, 7.745, 20.046], [-6.616, 7.745, 20.046], [-15.891, 7.745, 20.046], [-11.253, 5.037, 20.046], [-6.616, 5.037, 20.046], [-15.891, 5.037, 20.046], [-13.572, 9.1, 20.046], [-8.934, 9.1, 20.046], [-18.21, 9.1, 20.046], [-13.572, 6.391, 20.046], [-8.934, 6.391, 20.046], [-18.21, 6.391, 20.046], [-13.572, 11.808, 20.046], [-8.934, 11.808, 20.046], [-18.21, 11.808, 20.046], [-13.078, 10.454, 22.262], [-8.44, 10.454, 22.262], [-17.716, 10.454, 22.262], [-13.078, 7.745, 22.262], [-8.44, 7.745, 22.262], [-17.716, 7.745, 22.262], [-13.078, 5.037, 22.262], [-8.44, 5.037, 22.262], [-17.716, 5.037, 22.262], [-10.759, 9.1, 22.262], [-6.121, 9.1, 22.262], [-15.397, 9.1, 22.262], [-10.759, 6.391, 22.262], [-6.121, 6.391, 22.262], [-15.397, 6.391, 22.262], [-10.759, 11.808, 22.262], [-6.121, 11.808, 22.262], [-15.397, 11.808, 22.262]]}, "structure_relaxed_by_DFT": {"cell_angstrom": [[0.0, 8.126, 0.0], [-13.913, 0.0, 0.0], [0.0, 0.0, 27.762]], "elements": ["Ni", "Ni", "Ni", "Ni", "Ni", "Ni", "Ni", "Ni", "B", "B", "B", "B", "Ni", "Ni", "Ni", "Ni", "B", "B", "B", "B", "Ni", "Ni", "Ni", "Ni", "Ni", "Ni", "Ni", "Ni", "Ni", "Ni", "Ni", "Ni", "Ni", "Ni", "Ni", "Ni", "B", "B", "B", "B", "B", "B", "B", "B", "Ni", "Ni", "Ni", "Ni", "Ni", "Ni", "Ni", "Ni", "Ni", "Ni", "Ni", "Ni", "Ni", "Ni", "Ni", "Ni", "B", "B", "B", "B", "B", "B", "B", "B", "Ni", "Ni", "Ni", "Ni", "Ni", "Ni", "Ni", "Ni", "Ni", "Ni", "Ni", "Ni", "Ni", "Ni", "Ni", "Ni", "B", "B", "B", "B", "B", "B", "B", "B", "Ni", "Ni", "Ni", "Ni", "Ni", "Ni", "Ni", "Ni", "Ni", "Ni", "Ni", "Ni", "B", "B", "B", "B", "Ni", "Ni", "Ni", "Ni", "B", "B", "B", "B", "Ni", "Ni", "Ni", "Ni", "Cu", "Cu", "Cu", "Cu", "Cu", "Cu", "Cu", "Cu", "Cu", "Au", "Au", "Au", "Au", "Au", "Au", "Au", "Au", "Au", "Cu", "Cu", "Cu", "Cu", "Cu", "Cu", "Cu", "Cu", "Cu", "Au", "Au", "Au", "Au", "Au", "Au", "Au", "Au", "Au", "Cu", "Cu", "Cu", "Cu", "Cu", "Cu", "Cu", "Cu", "Cu", "Au", "Au", "Au", "Au", "Au", "Au", "Au", "Au", "Au", "Cu", "Cu", "Cu", "Cu", "Cu", "Cu", "Cu", "Cu", "Cu", "Au", "Au", "Au", "Au", "Au", "Au", "Au", "Au", "Au"], "positions_angstrom": [[-1.74, 0.686, 5.5], [-8.696, 0.686, 5.5], [-1.74, 4.748, 5.5], [-8.696, 4.748, 5.5], [-4.0, 3.626, 6.013], [-10.957, 3.626, 6.013], [-4.0, 7.689, 6.013], [-10.957, 7.689, 6.013], [-3.392, 1.641, 6.047], [-10.349, 1.641, 6.047], [-3.392, 5.704, 6.047], [-10.349, 5.704, 6.047], [-6.436, 3.626, 6.013], [-13.392, 3.626, 6.013], [-6.436, 7.689, 6.013], [-13.392, 7.689, 6.013], [-0.087, 1.641, 6.047], [-7.044, 1.641, 6.047], [-0.087, 5.704, 6.047], [-7.044, 5.704, 6.047], [-1.74, 2.728, 6.594], [-8.696, 2.728, 6.594], [-1.74, 6.791, 6.594], [-8.696, 6.791, 6.594], [-5.218, 1.639, 6.922], [-12.175, 1.639, 6.922], [-5.218, 5.702, 6.922], [-12.175, 5.702, 6.922], [-0.566, 0.673, 7.808], [-7.523, 0.673, 7.808], [-0.566, 4.736, 7.808], [-7.523, 4.736, 7.808], [-2.913, 0.673, 7.808], [-9.87, 0.673, 7.808], [-2.913, 4.736, 7.808], [-9.87, 4.736, 7.808], [-13.892, 2.698, 7.744], [-6.936, 2.698, 7.744], [-13.892, 6.761, 7.744], [-6.936, 6.761, 7.744], [-3.5, 2.698, 7.745], [-10.457, 2.698, 7.745], [-3.5, 6.761, 7.745], [-10.457, 6.761, 7.745], [-5.218, 3.724, 8.351], [-12.174, 3.724, 8.351], [-5.218, 7.787, 8.351], [-12.174, 7.787, 8.351], [-1.739, 2.77, 8.962], [-8.696, 2.77, 8.962], [-1.739, 6.833, 8.962], [-8.696, 6.833, 8.962], [-4.044, 1.766, 9.569], [-11.001, 1.766, 9.569], [-4.044, 5.829, 9.569], [-11.001, 5.829, 9.569], [-6.39, 1.766, 9.569], [-13.347, 1.766, 9.569], [-6.39, 5.829, 9.569], [-13.347, 5.829, 9.569], [-3.478, 3.798, 9.569], [-10.435, 3.798, 9.569], [-3.478, 7.861, 9.569], [-10.435, 7.861, 9.569], [0.0, 3.798, 9.569], [-6.956, 3.798, 9.569], [0.0, 7.861, 9.569], [-6.956, 7.861, 9.569], [-1.756, 0.756, 10.179], [-8.682, 0.757, 10.173], [-1.754, 4.826, 10.168], [-8.681, 4.822, 10.161], [-5.216, 3.867, 10.785], [-12.175, 3.855, 10.747], [-5.214, 7.946, 10.794], [-12.176, 7.921, 10.75], [-0.58, 2.842, 11.321], [-7.509, 2.866, 11.35], [-0.581, 6.927, 11.338], [-7.494, 6.915, 11.365], [-2.919, 2.875, 11.351], [-9.854, 2.837, 11.316], [-2.947, 6.926, 11.383], [-9.859, 6.924, 11.333], [-13.904, 0.808, 11.383], [-6.935, 0.84, 11.402], [-13.92, 4.884, 11.348], [-6.921, 4.89, 11.409], [-3.502, 0.849, 11.421], [-10.447, 0.803, 11.382], [-3.508, 4.894, 11.41], [-10.433, 4.88, 11.343], [-5.218, 1.899, 12.17], [-12.175, 1.849, 12.014], [-5.21, 5.931, 12.151], [-12.178, 5.94, 12.001], [-1.732, 0.838, 12.546], [-8.703, 0.817, 12.535], [-1.741, 4.882, 12.533], [-8.695, 4.87, 12.514], [-3.999, 3.926, 13.219], [-10.978, 3.948, 13.089], [-3.995, 8.09, 13.233], [-10.991, 7.972, 13.194], [-3.369, 1.942, 13.117], [-10.417, 1.877, 13.055], [-3.416, 5.964, 13.175], [-10.403, 5.936, 13.058], [-6.431, 3.924, 13.217], [-13.359, 3.951, 13.087], [-6.451, 8.078, 13.199], [-13.365, 7.982, 13.194], [-0.016, 1.888, 13.068], [-7.049, 1.922, 13.13], [-0.038, 5.941, 13.071], [-7.018, 5.944, 13.144], [-1.638, 2.892, 13.673], [-8.762, 2.873, 13.606], [-1.745, 6.92, 13.626], [-8.685, 6.898, 13.589], [-12.165, 10.178, 14.425], [-7.423, 10.413, 15.389], [-17.038, 10.284, 15.294], [-12.221, 7.919, 15.463], [-7.577, 7.717, 15.497], [-16.967, 7.605, 15.506], [-12.167, 5.654, 14.401], [-7.735, 4.969, 15.084], [-16.611, 4.962, 15.059], [-14.636, 9.08, 15.28], [-9.791, 9.133, 15.286], [-19.204, 8.976, 15.406], [-14.315, 6.335, 15.649], [-10.004, 6.404, 15.622], [-19.206, 6.26, 14.87], [-13.934, 11.781, 15.584], [-10.173, 11.84, 15.55], [-19.108, 11.794, 15.536], [-14.147, 10.391, 17.714], [-9.431, 10.45, 17.645], [-18.718, 10.405, 17.698], [-14.095, 7.838, 17.699], [-9.428, 7.797, 17.69], [-18.717, 7.658, 17.601], [-14.167, 4.987, 17.816], [-9.495, 5.017, 17.752], [-18.725, 5.086, 17.656], [-11.718, 9.14, 17.654], [-7.084, 9.085, 17.696], [-16.417, 9.084, 17.639], [-11.851, 6.4, 17.661], [-7.119, 6.349, 17.614], [-16.387, 6.348, 17.661], [-11.855, 11.82, 17.669], [-7.138, 11.809, 17.618], [-16.442, 11.787, 17.448], [-11.254, 10.451, 19.92], [-6.616, 10.451, 19.92], [-15.892, 10.451, 19.92], [-11.254, 7.742, 19.92], [-6.616, 7.742, 19.92], [-15.892, 7.742, 19.92], [-11.254, 5.034, 19.92], [-6.616, 5.034, 19.92], [-15.892, 5.034, 19.92], [-13.573, 9.097, 19.92], [-8.935, 9.097, 19.92], [-18.21, 9.097, 19.92], [-13.573, 6.388, 19.92], [-8.935, 6.388, 19.92], [-18.21, 6.388, 19.92], [-13.573, 11.805, 19.92], [-8.935, 11.805, 19.92], [-18.21, 11.805, 19.92], [-13.078, 10.451, 22.136], [-8.441, 10.451, 22.136], [-17.716, 10.451, 22.136], [-13.078, 7.742, 22.136], [-8.441, 7.742, 22.136], [-17.716, 7.742, 22.136], [-13.078, 5.034, 22.136], [-8.441, 5.034, 22.136], [-17.716, 5.034, 22.136], [-10.76, 9.097, 22.136], [-6.122, 9.097, 22.136], [-15.397, 9.097, 22.136], [-10.76, 6.388, 22.136], [-6.122, 6.388, 22.136], [-15.397, 6.388, 22.136], [-10.76, 11.805, 22.136], [-6.122, 11.805, 22.136], [-15.397, 11.805, 22.136]]}, "work_of_adhesion_is_capped": "The calculated work to part is larger than the metal's own work of cohesion, so the work of adhesion is the latter. The work to part is the interface's, and a margin of under about 0.1 J/m² doesn't settle which would break first.", "run_times": ["search of a film's placings with PET-MAD (192 atoms): 149 s on 16 vCPUs (AMD EPYC).", "r²SCAN+rVV10 relaxation of a slab, 5 runs (72 to 192 atoms): 89 to 2,056 s each on 16 vCPUs (Intel Xeon)."]}